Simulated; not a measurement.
{"property": "adsorption energy", "adsorbate": "HfI4", "adsorbate_name": "hafnium tetraiodide", "adsorbate_formula": "HfI4", "surface": "dried amorphous SiO₂, with strained, exposed Si and 1.4 free OH per nm²", "series": ["Adsorption of compounds of Hf on dried amorphous SiO₂, with strained, exposed Si and 1.4 free OH per nm², changing the ligands", "Adsorption of HfI4 on amorphous SiO₂, changing how the surface is ended"], "definition": "The energy of the slab with one adsorbate, less those of the relaxed clean slab and the free adsorbate, so that a negative one means binding. It has no zero-point, thermal or spin–orbit term.", "method": "Plane-wave PAW DFT, with a dipole correction and Gaussian smearing of 0.01 eV, extrapolated to none. r²SCAN+rVV10 relaxed the slabs at a cutoff of 570 eV with the Γ point. rev-vdW-DF2, RPBE-D3, HSE06-D3 and ωB97M-V are self-consistent single points on those structures, at 510 eV (570 for ωB97M-V). D3 is the dftd3 library's, with zero damping for RPBE and Becke–Johnson damping for HSE06. The free adsorbate is in a box, at Γ. The DFT code's cutoffs are the middle of a smooth edge, and its single points have its search for lower electronic states. The slab's runs have no spin, and that with the adsorbate was tested for a magnetic state.", "slab": "The slab was cut from a glass that the learned potential PET-MAD-S 1.6 quenched from the melt, and that r²SCAN+rVV10 relaxed to zero stress. Its lower part is held, and the cut bonds there are capped with H or OH. That potential chose which silanols to condense, and annealed the top, and r²SCAN+rVV10 then chose among several forms. Its cell has 58 O, 29 Si and 8 H, and one adsorbate on one side, which is 0.69 per nm².", "search": "The learned potential PET-MAD with D3 and another learned potential proposed poses from 208 starts and 48 further moves. DFT took a few steps in 13 trials, and went on to relax 4. The search was for the whole molecule, and didn't look for its reactions, whose products may lie much lower. Starts were put in contact, so a barrier may lie between the gas and a structure here.", "known_errors": "Against 14 measured energies of small molecules on hydroxylated silica, r²SCAN+rVV10 failed our check. It missed them by 0.51 eV on average (95% of their mean), mostly binding too strongly, and changes between like cases by 0.30 eV (326%). The other methods' errors in the energies were 83% in rev-vdW-DF2, 78% in RPBE-D3, 101% in HSE06-D3 and 93% in ωB97M-V. All but one of those cases set a powder against the best site of a small patch of glass, which has deep hollows and strained Si. They leave out additions across a Si–O bond, by a rule made after the first results. On quartz, the one crystal, r²SCAN+rVV10's error was 5%. None of those adsorbates had Hf or I. In 76 adsorptions of molecules on silicon and, less often, its oxide and nitride, mostly weak ones, the mean differences from our values corrected to CCSD(T) were 8% (0.05 eV) for r²SCAN+rVV10, 10% for rev-vdW-DF2, 12% for ωB97M-V, 15% for RPBE-D3 and 17% for HSE06-D3. In 70 random cases, two searches that were at least as thorough as this one differed by over 0.05 eV in five (by up to 1.2 eV, or about 50%), and in a sixth only one of them found a minimum with the molecule whole. So a lower structure is missed in a few per cent or more. In 25 cases, 1.3 to 2 times the area moved the energy by 0.02 eV on average (1%), and 0.19 at most. In 27 cases on nine crystalline faces, a slab half as thick again moved it by 0.01 eV on average (1%) and 0.08 at most, but on rutile TiO₂(110) the thickness moved it by up to 0.3 eV (12%). ", "notes": ["This is one patch of 1.5 nm² of one glass, whose sites differ from each other and from other patches'. It has strained small rings, and hollows about 5 Å deep. Its two silanols are a vicinal pair, with no hydrogen bond. One top Si is strongly flattened, and may be unusually reactive.", "The energies here count from a higher, metastable form."], "adsorption_energy_eV": {"r²SCAN+rVV10": -1.16, "rev-vdW-DF2": -0.93, "RPBE-D3": -0.93, "HSE06-D3": -1.52, "ωB97M-V": -1.33}, "lower_product_from_another_start": {"about": "So in r²SCAN+rVV10 the whole adsorbate is at best metastable. The barrier to this wasn't calculated and may be high, and other products may lie lower.", "binding": "Its Hf is bonded to 1 O of the surface; 1 of its I is bonded to 1 Si of the surface. It has gone into one of the slab's bonds. Within the slab 1 Si–O bond opened."}, "log10_of_the_desorption_rate_per_s": {"about": "Only an estimate, which takes the binding energy for the barrier. Its prefactor of 1e16 per second is assumed, and could be off by two or three powers of ten. Each 0.1 eV of error in the energy is about another, and r²SCAN+rVV10 mostly binds too strongly, so the true rate is probably higher, and may lie outside the range. A reaction may come first.", "150 °C": {"r²SCAN+rVV10": 2, "range_over_the_functionals": [-2, 5]}, "300 °C": {"r²SCAN+rVV10": 6, "range_over_the_functionals": [3, 8]}}, "in_r²SCAN+rVV10": {"geometry": {"about": "A bond here is a distance within 0.4 Å of the sum of two covalent radii, or 0.3 Å with H.", "binding": "Its Hf is bonded to 1 O of the surface. It accepts 1 hydrogen bond.", "bonds_to_the_surface": {"adsorbate Hf (which had bonds to 4 I) to surface O (which had bonds to 1 H and 1 Si)": {"ang": [2.27], "bond_index_ICOBI": [0.35]}}, "hydrogen_bonds_ang": [{"surface O–H···I": 2.8}], "height_of_its_lowest_I_over_the_outermost_O_ang": -1.17, "its_most_changed_bonds_free_and_adsorbed_ang": {"Hf–I": [[2.661, 2.762], [2.661, 2.734], [2.661, 2.709], [2.661, 2.669]]}, "largest_move_in_the_slab_but_for_H_ang": {"O": 0.13}, "shortest_distance_to_its_periodic_images_ang": 7.85}, "parts_of_the_energy_eV": {"straining_the_slab": 0.19, "straining_the_adsorbate": 0.54, "joining_the_two_in_those_shapes": -1.89}, "rVV10's_term_within_the_whole_eV": -0.58, "bader_charges_e": {"net_on_the_adsorbate's_atoms": 0.07, "at_its_closest_bonds_before_and_after": {"adsorbate Hf (which had bonds to 4 I)": [2.0, 2.13], "surface O (which had bonds to 1 H and 1 Si)": [-1.43, -1.46]}}, "dipole_of_the_free_adsorbate_debye": 0.01, "shift_of_the_vacuum_level_on_adsorption_eV": 0.22, "vibrations": {"about": "Harmonic and unscaled. The slab is fixed but for atoms bonded to the adsorbate (unless 6.5 or more times as heavy as their partner), so some modes are partly the slab's. The zero-point change is with all of it fixed. The adsorbed list has only modes with over 12% of their kinetic energy on the adsorbate, so it may lack the Hf–O stretching against the surface, in which mostly the slab's lighter atom moves. Modes against the surface are rough, and those under 100 cm⁻¹ aren't listed.", "free_per_cm": [218, 217, 217, 166], "adsorbed_per_cm": [208, 200, 180, 153], "change_of_zero_point_energy_on_adsorption_eV": 0.01}, "other_relaxed_structures": [{"binding": "Its Hf is bonded to 1 O of the surface.", "closest_bonds": ["adsorbate Hf (which had bonds to 4 I) to surface O (which had bonds to 1 H and 1 Si), 2.29 Å"], "energy_from_the_same_zero_eV": -1.04}, {"binding": "No atom of it is within bonding distance of the surface. It accepts 1 hydrogen bond.", "energy_from_the_same_zero_eV": -0.75}], "structure": {"about": "In Å, from the slab's nearest atom, with z along the outward normal.", "cell_ang": [[12.048, 0.0, 0.0], [-0.184, 12.041, 0.0], [0.0, 0.0, 31.0]], "adsorbate": ["Hf -1.95 -0.22 1.14", "I -1.24 2.41 1.64", "I -2.76 -1.58 -1.06", "I -0.93 -1.89 2.94", "I -4.47 0.16 2.13"], "nearest_atoms_of_the_slab": ["O 0.00 0.00 0.00", "H 0.34 0.89 0.21", "H -6.47 -1.19 0.70", "O -5.56 -1.97 -3.01", "O -2.48 4.59 -0.81", "O 0.61 -2.46 -0.39", "O -5.39 0.71 -1.97", "O -3.24 0.53 -4.00", "O -0.08 -3.65 -2.45", "Si 1.02 -0.97 -0.92", "O -7.28 -1.40 0.22", "O -7.23 1.21 -0.28", "Si 0.24 -3.99 -0.90", "O -1.05 -5.04 -0.66", "O 0.74 -0.69 -2.50"]}}, "orbital_levels_from_the_vacuum_eV": {"about": "A thin slab's edges differ from a thick crystal's, and may be those of either face. An empty level within 1.2 eV of the vacuum is left out.", "r²SCAN+rVV10": {"clean_slab_over_the_whole_zone": {"highest_filled": -8.0, "lowest_empty": -2.19}, "free_adsorbate": {"highest_filled": -7.1, "lowest_empty": -3.16}, "with_the_adsorbate_on_the_mesh": {"highest_filled": -6.84, "lowest_empty": -3.43, "shares_of_those_on_the_adsorbate": [0.91, 0.89]}}, "HSE06": {"clean_slab_over_the_whole_zone": {"highest_filled": -8.93, "lowest_empty": -2.01}, "free_adsorbate": {"highest_filled": -7.51, "lowest_empty": -2.93}, "with_the_adsorbate_on_the_mesh": {"highest_filled": -7.24, "lowest_empty": -3.14, "shares_of_those_on_the_adsorbate": [0.91, 0.89]}}}, "runs_below": "They are those on the slab with its adsorbate, and any that ran out of memory. The references' had like inputs, and are left out with their warnings. The first steps were stopped after six on purpose, which the DFT code can call a failure.", "run_times": ["relaxations with a learned potential, and not DFT (100 atoms): 26 s on one shared H100.", "search for poses with the learned potential PET-MAD-S 1.6.0 and D3 (100 atoms): 1,043 s on 16 vCPUs (AMD EPYC).", "r²SCAN+rVV10 first steps from several poses in the DFT code, 4 runs (100 atoms): 125 to 445 s each on 8 vCPUs (AMD EPYC).", "r²SCAN+rVV10 relaxation, 4 runs (100 atoms): 46 to 143 s each on 8 vCPUs (AMD EPYC, Intel Xeon).", "r²SCAN+rVV10 forces at displaced structures, for vibrations, in the DFT code (100 atoms): 1,252 s on 8 vCPUs (AMD EPYC).", "r²SCAN+rVV10 single point, 4 runs (100 atoms): 152 to 406 s each on 8 vCPUs (AMD EPYC, Intel Xeon).", "rev-vdW-DF2 and RPBE single points, 2 runs (100 atoms): 31 to 35 s each on 8 vCPUs (AMD EPYC).", "HSE06 single point, 2 runs (100 atoms): 526 to 527 s each on 8 vCPUs (Intel Xeon).", "run in the DFT code that needed more memory, 2 runs: 1,130 to 1,458 s each on 8 vCPUs (Intel Xeon).", "ωB97M-V single point, 2 runs (100 atoms): 400 to 880 s each on 16 vCPUs (AMD EPYC)."]}